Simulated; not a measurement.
{"title": "A matched pair for the selective deposition of Mo: MoCl₅, with PhCOOH as the inhibitor, on Mo(110) and on SiO₂", "precursor": "MoCl₅ [molybdenum pentachloride]", "inhibitor": "PhCOOH [benzoic acid]", "series": ["Selective deposition: MoCl₅ [molybdenum pentachloride], after each inhibitor, on two surfaces. The first is bare Mo(110), and the second is amorphous SiO₂ with 4.1 OH per nm²"], "method": "Plane-wave PAW DFT, on periodic slabs. Learned potentials quenched any glass and proposed the poses and paths, and r²SCAN+rVV10 refined the lowest, so it gives the structures, bond lengths and charges. The other functionals' energies are single points on those structures, with hybrids only where the slab has a gap. A lower pose or path may exist, and only a few sorts of first reaction were searched. On a layer those were up to three sorts at what is left of the surface, and one attack on the inhibitor.", "known_errors": "Such calculations failed our test of whether they predict a measured selectivity. A kinetic rule, which we fixed beforehand, turned their energies into a call of growth on one surface, on the other, or with no selectivity. It was right for 22 of 50 published cases (44%), where always saying “no selectivity” is right for 25. Of the 25 selective cases it got 6 and had 3 backwards, and it called 9 of the other 25 selective. Where all the functionals agreed it was right for 19 of 38. On 24 further cases it got 11, as does that same guess. This tests the slabs, the energies and that rule together, and says nothing of any one energy's accuracy. The simpler comparisons of rates that are given here weren't tested themselves, and neither they nor the methods' agreement should be read as a forecast of whether or where a film grows. Each surface is one small, ideal patch, which is taken to stay as it is. A rate is that of the most reactive site that was found, however scarce, so a face with few such sites can seem as reactive as one with many. Steps, grain boundaries, dirt, later reactions, the precursor's decomposition in the gas and the growth of nuclei are left out, so a ratio of first steps' rates isn't a film's selectivity. This method's transition states missed our check against measurements: r²SCAN+rVV10 put 18 of 19, mostly of small molecules on silicon and metals, lower against the gas than experiments do, and was off by 0.38 eV on average (76% of their mean size, or 3.7 decades in a rate at 250 °C), and rev-vdW-DF2 by 0.30 eV (59%). A second check judged r²SCAN+rVV10's mean errors by pass marks that we fixed beforehand. Its measurements are mostly of small molecules, and its desorptions mostly of weakly bound ones, near 200 K. The 55 free-energy barriers to desorption from metals were 22% off, mostly too high, which passes, but is no better than guessing one value for all (rev-vdW-DF2 was 30% off, mostly too low, and misses). Without Au and Ag r²SCAN+rVV10's error is 32%, which would miss. The 31 on bare oxides and graphite were 18% off, which passes (rev-vdW-DF2 was 29% off, and misses). The 20 prefactors of desorption were 1.5 decades off, mostly too high, which only just passes, but is no better than guessing one value for all. The 16 free-energy barriers to a first reaction on metals were 26% off, mostly too low, which misses (rev-vdW-DF2 was 26% off, mostly too low, and misses). The 14 free-energy barriers to a layer's decomposition on metals were 51% off, mostly too high, which misses, and is no better than guessing one value for all (rev-vdW-DF2 was 50% off, and misses). The worst was four times too high, in a perfect layer that left its fragments no free site, and 3 more layers gave no value. The 10 chances that a precursor reacts at a collision were 4.2 decades off, too high in 8, which misses, and is no better than guessing one value for all (rev-vdW-DF2 was 4.0 decades off, too high in 8, and misses). About half of those references are our estimates from the dose that saturates a face, whereas the calculation is for its best site. The 12 chances that H₂ or CH₄ reacts at a collision with a metal were 1.6 decades off, too high in 12, which passes (rev-vdW-DF2 was 1.0 decades off, too high in 10, and passes). The 43 full layers' densities were 27% off, which misses. On metals the outcome was right for 42 of 43 molecules that react on heating, and 18 of 27 that leave whole, which misses. Another 5 of its slowest cases hadn't ended. No rate was checked for a precursor of Mo, Ru or Hf, on a native oxide, or for any precursor on a layer. The SiO₂ slab isn't in its lowest form. The values here count from the slab as it was prepared, unless they say otherwise.", "definitions": "Energies are electronic ones, in eV, with no zero-point term. A binding energy, a top and a reaction energy count from the surface and the molecule apart, and are negative where they lie lower. A reaction's top is its highest saddle, or what stands in for one, and its products may lie higher still. Its barrier is that top above the whole molecule's bound state, as it's given. No barrier was searched between that state and the gas or a path's start, so the desorption barrier is taken as the binding's size. A reaction's values are those of the site where its path was followed, and its product may lie lower at another. A table of the fastest reaction's rates takes each method's own fastest at each temperature. But on a layer each reaction's way in from the gas was followed too, and gives the top where it's the harder step. A layer's loss counts from the intact layer, with any co-reactant apart. It's that of one of the better-held molecules, so a weaker one may go sooner, and the last ones later. A method that has no value for it is given r²SCAN+rVV10's in the fates. Those and the uptakes are a freshly dosed layer's, before any co-reactant. A star marks what is bound to the surface, and ·H a molecule or ligand that has taken up a hydrogen.", "rates": {"about": "Rates are by transition-state theory, from each named method's energies on r²SCAN+rVV10's structures, with a value for each temperature. The spread is the range of the methods' logarithms. rev-vdW-DF2 and optB88-vdW are close kin, so their agreement shows little. Gases are ideal, with their translation, rigid rotation, symmetry number and spin. Calculated vibrations are r²SCAN+rVV10's harmonic ones, of the whole molecule and of the surface's light atoms that it engages. A small imaginary one counts as real, and any under 50 cm⁻¹ is raised to that. Vibrations from the clean face are r²SCAN+rVV10's harmonic ones for the same sort of state without the inhibitor, so they leave out any entropy that crowding takes. Estimated vibrations come from a rule of ours, which turns a gas's rigid motions into soft vibrations and is fitted to calculated ones, so their prefactors are only typical ones. On 919 calculated states, most of them outside that fit, it misses the free energy's thermal part by 12% on average (about 13-fold in a rate at 280 °C), and by far more with bulky ligands, so it's shifted to match a like calculated state where there is one. Every site is taken to cover 0.2 nm², to match the calculated one, to ignore its neighbours and to trap each molecule that strikes it while it's empty. Desorption follows from that by detailed balance. “At once” marks a constant over kT/h, about 10¹³ s⁻¹, where this theory fails and no spread is given. A reaction's rate is how fast an unreacted site is converted for good, if that were its only reaction. A product can fall back until its by-product leaves, or until a further step uses it up, which is assumed to take a second. Only the time that a site spends unreacted is counted, so a rate can exceed that step's. A reaction with no barrier, whose product lies below the bound molecule, is taken straight from the gas, with no wait as that molecule, so its rate is an upper limit. A layer's group that leaves as a molecule counts as lost only once it's in the gas. An H atom that splits off an arriving molecule on a metal is assumed not to return. The rate includes the wait for a molecule, so it can't exceed the collisions, and methods that all reach that limit may still differ on the barrier. Tunnelling, other conformers and a weakly bound molecule's free gliding are left out, so the spread isn't the whole error. These are single steps on an ideal face, and not rates of growth.", "celsius": [250, 400, 550], "pressures_Pa": {"precursor": 10, "inhibitor": 100}}, "surfaces": {"Mo(110)": {"is": "bare Mo(110)", "work_function_eV": {"r²SCAN+rVV10": 4.74}}, "SiO₂": {"is": "amorphous SiO₂ with 4.1 OH per nm²", "note": "This is one patch of 1.5 nm² of one glass, whose sites differ from each other and from other patches'. It has strained small rings, and hollows about 5 Å deep.", "slab's_band_edges_from_the_vacuum_eV": {"r²SCAN+rVV10": {"highest_filled": -8.15, "lowest_empty": -1.93}, "HSE06-D3(BJ)": {"highest_filled": -9.09, "lowest_empty": -1.75}}}}, "precursor_on_the_clean_surfaces": {"Mo(110)": {"cell": "1.12 nm², 64 atoms before the gas, 3×3 k-points and 510 eV", "doubts": ["Some of these results are doubtful; see the notes after them."], "whole_molecule": {"held_by": "4 bonds between its Mo and the face's Mo and 8 bonds between its Cl and the face's Mo", "shortest_distances_Å": {"its Mo to the face's Mo": 2.58, "its Cl to the face's Mo": 2.41}, "its_most_stretched_bond": "Mo–Cl, by 16%", "bader_charge_of_the_bound_molecule_e": -1.8, "binding_energy_eV": {"r²SCAN+rVV10": -6.78, "rev-vdW-DF2": -6.31, "optB88-vdW": -6.23, "spread": "0.55 eV (8%)"}, "vibrations": "calculated", "desorption": {"log10_prefactor_per_second_at_400_C": 17.4, "log10_rate_constant_per_second": {"r²SCAN+rVV10": [-46.6, -32.3, -23.3], "rev-vdW-DF2": [-42.0, -28.8, -20.4], "optB88-vdW": [-41.3, -28.2, -19.9], "spread": [5.3, 4.1, 3.4]}}}, "fastest_reaction_by_r²SCAN+rVV10_at_400_C": {"equation": "MoCl₅ → MoCl₄* + Cl*", "doubts": ["Some of these results are doubtful; see the notes after them."], "sort": "scission of its Mo–Cl bond", "bader_charge_of_the_gas's_atoms_at_its_end_e": -2.19, "reaction_energy_eV": {"r²SCAN+rVV10": -7.56, "rev-vdW-DF2": -6.98, "optB88-vdW": -6.85, "spread": "0.71 eV (9%)"}, "vibrations": "calculated", "notes_on_the_results": {"doubts": ["No barrier was found on the path to its product, so its rate is an upper limit."]}}, "notes_on_the_results": {"doubts": ["The search for poses also met a reacted state (MoCl₅ → MoCl₃* + Cl* + Cl*) at about -7.7 eV in r²SCAN+rVV10, below the bound molecule and every product on the surface that is given. No path to it is given, so the molecule may be held more firmly than these values and rates suggest."]}}, "SiO₂": {"cell": "1.45 nm², 101 atoms before the gas, 1×1 k-points and 540 eV", "whole_molecule": {"held_by": "1 bond between its Mo and the face's O and 1 hydrogen bond between its Cl and the face's H", "shortest_distances_Å": {"its Mo to the face's O": 2.28, "its Cl to the face's H": 2.11}, "bader_charge_of_the_bound_molecule_e": -0.04, "binding_energy_eV": {"r²SCAN+rVV10": -1.08, "rev-vdW-DF2": -0.9, "optB88-vdW": -1.18, "HSE06-D3(BJ)": -1.15, "spread": "0.28 eV (26%)"}, "vibrations": "calculated", "desorption": {"log10_prefactor_per_second_at_400_C": 17.6, "log10_rate_constant_per_second": {"r²SCAN+rVV10": [8.3, 10.4, 11.7], "rev-vdW-DF2": [10.0, 11.7, 12.8], "optB88-vdW": [7.4, 9.7, 11.1], "HSE06-D3(BJ)": [7.6, 9.9, 11.3], "spread": [2.6, 2.0, 1.7]}}}, "fastest_reaction_by_r²SCAN+rVV10_at_400_C": {"equation": "O–H* + MoCl₅ → O–MoCl₄* + HCl", "doubts": ["Some of these results are doubtful; see the notes after them."], "sort": "exchange of its Cl with the face's O–H", "lengths_at_its_top_Å": {"O–H, parting": 1.83, "H–Cl, forming": 1.31, "Mo–O, forming": 1.96}, "reaction_energy_with_the_by_product_in_the_gas_eV": {"r²SCAN+rVV10": -0.2, "rev-vdW-DF2": -0.15, "optB88-vdW": -0.4, "HSE06-D3(BJ)": -0.35, "spread": "0.25 eV (125%)"}, "the_same_with_the_product_settled_to_a_lower_form_which_the_rates_do_not_use_eV": {"r²SCAN+rVV10": -0.67, "rev-vdW-DF2": -0.5, "optB88-vdW": -0.65, "HSE06-D3(BJ)": -0.72, "spread": "0.22 eV (33%)"}, "desorption_barrier_of_the_by_product_eV": {"r²SCAN+rVV10": 0.34, "rev-vdW-DF2": 0.31, "optB88-vdW": 0.4, "HSE06-D3(BJ)": 0.37, "spread": "0.09 eV (26%)"}, "vibrations": "calculated", "log10_prefactor_per_second_at_400_C": 13.3, "notes_on_the_results": {"doubts": ["Another proposed path, which might be lower, came to nothing in DFT."]}}, "other_reactions": [{"equation": "MoCl₅ → MoCl₄* + Cl*", "no_result": "DFT followed it, but its top, its product or its rate was unsound, so its values are left out. As calculated it wasn't clearly faster than those that are given, though it might be."}]}}, "inhibitor_on_the_clean_surfaces": {"Mo(110)": {"cell": "1.12 nm², 64 atoms before the gas, 3×3 k-points and 540 eV", "whole_molecule": {"held_by": "12 bonds between its C and the face's Mo and 2 bonds between its O and the face's Mo", "shortest_distances_Å": {"its C to the face's Mo": 2.19, "its O to the face's Mo": 2.07}, "its_most_stretched_bond": "O–C, by 9%", "bader_charge_of_the_bound_molecule_e": -1.68, "binding_energy_eV": {"r²SCAN+rVV10": -4.24, "rev-vdW-DF2": -3.78, "optB88-vdW": -3.52, "spread": "0.72 eV (17%)"}, "vibrations": "calculated", "desorption": {"log10_prefactor_per_second_at_400_C": 19.5, "log10_rate_constant_per_second": {"r²SCAN+rVV10": [-21.6, -12.4, -6.6], "rev-vdW-DF2": [-17.1, -8.9, -3.8], "optB88-vdW": [-14.7, -7.0, -2.2], "spread": [6.9, 5.4, 4.4]}}}, "fastest_reaction_by_r²SCAN+rVV10_at_400_C": {"equation": "PhCOOH → C₇H₅O₂* + H*, by O–H scission", "sort": "scission of its O–H bond", "lengths_at_its_top_Å": {"O–H, parting": 1.26}, "bader_charge_of_the_gas's_atoms_at_its_end_e": -2.44, "vibrations": "calculated", "log10_prefactor_per_second_at_400_C": 13.0}, "other_reactions": [{"equation": "PhCOOH → C₇H₅O₂* + H*, by C–H scission"}]}, "SiO₂": {"cell": "1.45 nm², 101 atoms before the gas, 1×1 k-points and 540 eV", "whole_molecule": {"held_by": "2 hydrogen bonds between its O and the face's H and 1 hydrogen bond between its H and the face's O", "shortest_distances_Å": {"its O to the face's H": 1.66, "its H to the face's O": 1.86}, "bader_charge_of_the_bound_molecule_e": 0.05, "binding_energy_eV": {"r²SCAN+rVV10": -1.45, "rev-vdW-DF2": -1.35, "optB88-vdW": -1.63, "HSE06-D3(BJ)": -1.53, "ωB97M-V": -1.42, "spread": "0.28 eV (19%)"}, "vibrations": "calculated", "desorption": {"log10_prefactor_per_second_at_400_C": 19.0, "log10_rate_constant_per_second": {"r²SCAN+rVV10": [6.2, 9.0, 10.9], "rev-vdW-DF2": [7.1, 9.8, 11.5], "optB88-vdW": [4.5, 7.7, 9.8], "HSE06-D3(BJ)": [5.4, 8.4, 10.3], "ωB97M-V": [6.5, 9.3, 11.1], "spread": [2.6, 2.1, 1.7]}}}, "fastest_reaction_by_r²SCAN+rVV10_at_400_C": {"equation": "OH* + PhCOOH → C₇H₅O₂* + H₂O", "doubts": ["Some of these results are doubtful; see the notes after them."], "sort": "condensation of its O–H with the face's O–H group", "lengths_at_its_top_Å": {"O–H, parting": 1.06, "Si–O, parting": 1.74, "H–O, forming": 1.41, "Si–O, forming": 1.86}, "reaction_energy_with_the_by_product_in_the_gas_eV": {"r²SCAN+rVV10": -0.18, "rev-vdW-DF2": -0.12, "optB88-vdW": -0.35, "HSE06-D3(BJ)": -0.27, "ωB97M-V": -0.26, "spread": "0.23 eV (128%)"}, "the_same_with_the_product_settled_to_a_lower_form_which_the_rates_do_not_use_eV": {"r²SCAN+rVV10": -0.4, "rev-vdW-DF2": -0.37, "optB88-vdW": -0.54, "HSE06-D3(BJ)": -0.49, "ωB97M-V": -0.41, "spread": "0.17 eV (43%)"}, "desorption_barrier_of_the_by_product_eV": {"r²SCAN+rVV10": 0.69, "rev-vdW-DF2": 0.64, "optB88-vdW": 0.68, "ωB97M-V": 0.63}, "vibrations": "calculated and estimated", "log10_prefactor_per_second_at_400_C": 14.7, "notes_on_the_results": {"doubts": ["Its top has no imaginary vibration among the atoms that were moved, so it's very flat, or needs more of the face to move."]}}, "other_reactions": [{"equation": "PhCOOH → C₇H₅O₂* + H*, by O–H scission, opening one of the face's Si–O bonds", "notes_on_the_results": {"doubts": ["At 400 °C its product mostly falls back."]}}]}}, "inhibitor_layers": {"Mo(110)": {"form": "a layer of C₇H₅O₂ from PhCOOH, held by O–Mo and C–Mo bonds (PhCOOH → C₇H₅O₂* + ½ H₂)", "molecules_in_the_cell": 3, "molecules_per_nm2": 2.0, "height_Å": 2.8, "bonds_to_the_face": {"O–Mo": {"for_each_molecule": 3.0, "mean_Å": 2.2}, "C–Mo": {"for_each_molecule": 12.3, "mean_Å": 2.47}}, "share_of_the_face_hidden_from_above": 0.86, "widest_opening_from_above_Å": 2.1, "widest_opening_with_one_missing_Å": 7.2, "energy_of_adding_the_first_eV": {"r²SCAN+rVV10": -4.79, "rev-vdW-DF2": -4.42, "optB88-vdW": -4.21, "spread": "0.58 eV (12%)"}}, "SiO₂": {"form": "a layer of C₇H₅O₂ from PhCOOH, held by O–Si bonds, in place of some of the face's OH (PhCOOH + OH* → C₇H₅O₂* + H₂O)", "molecules_in_the_cell": 5, "molecules_per_nm2": 3.4, "height_Å": 4.6, "bonds_to_the_face": {"O–Si": {"for_each_molecule": 1.0, "mean_Å": 1.65}}, "hydrogen_bonds": {"the face's O–H to its O": {"for_each_molecule": 0.2, "mean_Å": 1.76}}, "share_of_the_face_hidden_from_above": 0.89, "widest_opening_from_above_Å": 1.7, "widest_opening_with_one_missing_Å": 3.8, "face's_protons_left_in_the_cell": {"O–H": 1}, "energy_of_adding_the_first_eV": {"r²SCAN+rVV10": -0.4, "rev-vdW-DF2": -0.36, "optB88-vdW": -0.54, "HSE06-D3(BJ)": -0.49, "ωB97M-V": -0.41, "spread": "0.18 eV (45%)"}, "loss_by_heat": {"equation": "C₇H₅O₂* + H* → PhCOOH", "doubts": ["Some of these results are doubtful; see the notes after them."], "reaction_energy_with_the_by_product_in_the_gas_eV": {"r²SCAN+rVV10": 1.82, "rev-vdW-DF2": 1.52, "optB88-vdW": 1.83, "HSE06-D3(BJ)": 1.83, "ωB97M-V": 1.82, "spread": "0.31 eV (17%)"}, "vibrations": "calculated and estimated", "notes_on_the_results": {"doubts": ["Its top has no imaginary vibration among the atoms that were moved, so it's very flat, or needs more of the face to move.", "The step C₇H₅O₂* + H* → PhCOOH uses up a cell's 1 remaining acidic H, so by itself it can take at most 1 of its 5 molecules, and only thins the layer.", "The layer is crowded, in that its weakest molecule gains up to 0.5 eV less than a lone one in r²SCAN+rVV10. Any one molecule's loss can relieve that, so a fast loss may only thin the layer."]}}}}, "precursor_on_a_full_layer": {"Mo(110)": {"cell": "1.54 nm², with 130 atoms in the slab and its layer, 2×2 k-points and a cutoff of 540 eV", "whole_molecule": {"held_by": "bonding of its Cl to the face's Mo", "shortest_distances_Å": {"its Cl to the face's Mo": 2.5}, "height_of_its_Mo_above_the_undisturbed_layer's_highest_heavy_atom_Å": 2.9, "bader_charge_of_the_bound_molecule_e": -0.76, "binding_energy_eV": {"r²SCAN+rVV10": -2.46, "rev-vdW-DF2": -1.95, "optB88-vdW": -2.14, "spread": "0.51 eV (21%)"}, "vibrations": "estimated", "desorption": {"log10_prefactor_per_second_at_400_C": 18.1, "log10_rate_constant_per_second": {"r²SCAN+rVV10": [-4.3, 0.7, 3.8], "rev-vdW-DF2": [0.5, 4.5, 6.9], "optB88-vdW": [-1.3, 3.1, 5.8], "spread": [4.8, 3.8, 3.1]}}}, "other_reactions": [{"equation": "MoCl₅ → MoCl₄* + Cl*", "doubts": ["Some of these results are doubtful; see the notes after them."], "r²SCAN+rVV10": {"reaction_energy_eV": -1.92}, "notes_on_the_results": {"doubts": ["No barrier was found.", "At 400 °C its product mostly falls back.", "That nothing hinders its way from the gas is the learned potential's finding alone."]}}]}, "SiO₂": {"note": "These take the layer as given, though r²SCAN+rVV10 doesn't show it to stay at 250 or 400 or 550 °C.", "cell": "1.45 nm², with 161 atoms in the slab and its layer, 1×1 k-points and a cutoff of 540 eV", "not_searched": ["The clean face's reaction MoCl₅ → MoCl₄* + Cl* wasn't searched here."], "whole_molecule": {"held_by": "no bond or hydrogen bond, going by distances", "shortest_distances_Å": {"its Mo to an inhibitor's C": 3.22}, "height_of_its_Mo_above_the_undisturbed_layer's_highest_heavy_atom_Å": 0.3, "bader_charge_of_the_bound_molecule_e": -0.15, "binding_energy_eV": {"r²SCAN+rVV10": -0.72, "rev-vdW-DF2": -0.64, "optB88-vdW": -0.88, "HSE06-D3(BJ)": -0.84, "spread": "0.24 eV (33%)"}, "vibrations": "estimated", "desorption": {"log10_prefactor_per_second_at_400_C": 16.5, "log10_rate_constant_per_second": {"r²SCAN+rVV10": [11.0, 12.3, 13.0], "rev-vdW-DF2": [11.7, 12.8, "at once"], "optB88-vdW": [9.4, 11.0, 12.0], "HSE06-D3(BJ)": [9.8, 11.4, 12.3], "spread": [2.3, 1.8, null]}}}, "fastest_reaction_by_r²SCAN+rVV10_at_400_C": {"equation": "[C₇H₅O₂]* + MoCl₅ → Cl* + [C₇H₅O₂]MoCl₄, where the inhibitor's group is in square brackets", "sort": "an attack at the O that anchors the inhibitor, with a ligand going to the face's Si", "lengths_at_its_top_Å": {"Mo–Cl, parting": 2.51, "O–Si, parting": 2.07, "Mo–O, forming": 2.28, "Cl–Si, forming": 2.25}, "reaction_energy_with_the_by_product_in_the_gas_eV": {"r²SCAN+rVV10": -0.07, "rev-vdW-DF2": -0.14, "optB88-vdW": 0.04, "HSE06-D3(BJ)": 0.02, "spread": "0.18 eV"}, "desorption_barrier_of_the_by_product_eV": {"r²SCAN+rVV10": 0.96, "rev-vdW-DF2": 0.85, "optB88-vdW": 1.23, "HSE06-D3(BJ)": 1.07, "spread": "0.38 eV (40%)"}, "vibrations": "estimated", "log10_prefactor_per_second_at_400_C": 12.2}, "other_reactions": [{"equation": "O–H* + MoCl₅ → O–MoCl₄* + HCl", "doubts": ["Its way in between the inhibitors wasn't followed all the way from the gas, and may have a higher point."], "r²SCAN+rVV10": {"reaction_energy_with_the_by_product_in_the_gas_eV": 0.89}}]}}, "precursor_on_a_layer_with_one_molecule_missing": {"Mo(110)": {"cell": "1.54 nm², with 116 atoms in the slab and its layer, 2×2 k-points and a cutoff of 540 eV", "not_searched": ["No further reaction was searched, since in the learned potential the precursor reacts freely with the face itself.", "The products of scission of its Mo–Cl bond didn't keep their bonds as DFT relaxed them."], "whole_molecule": {"held_by": "bonding of its Mo to the face's Mo and bonding of its Cl to the face's Mo", "shortest_distances_Å": {"its Mo to the face's Mo": 2.51}, "height_of_its_Mo_above_the_undisturbed_layer's_highest_heavy_atom_Å": -0.3, "bader_charge_of_the_bound_molecule_e": -2.12, "binding_energy_eV": {"r²SCAN+rVV10": -6.78, "rev-vdW-DF2": -6.2, "optB88-vdW": -6.1, "spread": "0.68 eV (10%)"}, "vibrations": "estimated", "desorption": {"log10_prefactor_per_second_at_400_C": 18.1, "log10_rate_constant_per_second": {"r²SCAN+rVV10": [-46.0, -31.7, -22.6], "rev-vdW-DF2": [-40.3, -27.3, -19.1], "optB88-vdW": [-39.4, -26.6, -18.4], "spread": [6.6, 5.1, 4.2]}}}, "fastest_reaction_by_r²SCAN+rVV10_at_400_C": {"equation": "MoCl₅ → its products* (Mo–Cl parted)", "doubts": ["Some of these results are doubtful; see the notes after them."], "sort": "the reaction of a pose as DFT relaxed it", "reaction_energy_eV": {"r²SCAN+rVV10": -7.51, "rev-vdW-DF2": -6.91, "optB88-vdW": -6.82, "spread": "0.69 eV (9%)"}, "vibrations": "estimated", "notes_on_the_results": {"doubts": ["No barrier was found on the path to its product, so its rate is an upper limit.", "That nothing hinders its way from the gas is the learned potential's finding alone."]}}}, "SiO₂": {"note": "These take the layer as given, though r²SCAN+rVV10 doesn't show it to stay at 250 or 400 or 550 °C.", "cell": "1.45 nm², with 149 atoms in the slab and its layer, 1×1 k-points and a cutoff of 540 eV", "not_searched": ["The clean face's reaction MoCl₅ → MoCl₄* + Cl* wasn't searched here."], "whole_molecule": {"held_by": "bonding of its Mo to an inhibitor's O", "shortest_distances_Å": {"its Mo to an inhibitor's O": 2.17}, "height_of_its_Mo_above_the_undisturbed_layer's_highest_heavy_atom_Å": -1.8, "bader_charge_of_the_bound_molecule_e": -0.08, "binding_energy_eV": {"r²SCAN+rVV10": -1.31, "rev-vdW-DF2": -1.17, "optB88-vdW": -1.49, "HSE06-D3(BJ)": -1.42, "spread": "0.32 eV (24%)"}, "vibrations": "estimated", "desorption": {"log10_prefactor_per_second_at_400_C": 18.4, "log10_rate_constant_per_second": {"r²SCAN+rVV10": [6.0, 8.8, 10.5], "rev-vdW-DF2": [7.4, 9.9, 11.4], "optB88-vdW": [4.3, 7.5, 9.4], "HSE06-D3(BJ)": [5.0, 8.0, 9.9], "spread": [3.1, 2.4, 2.0]}}}, "fastest_reaction_by_r²SCAN+rVV10_at_400_C": {"equation": "O–H* + MoCl₅ → O–MoCl₄* + HCl", "sort": "exchange of its Cl with the face's O–H", "lengths_at_its_top_Å": {"O–H, parting": 1.55, "H–Cl, forming": 1.37}, "reaction_energy_with_the_by_product_in_the_gas_eV": {"r²SCAN+rVV10": 0.08, "rev-vdW-DF2": 0.22, "optB88-vdW": 0.05, "HSE06-D3(BJ)": -0.07, "spread": "0.29 eV"}, "desorption_barrier_of_the_by_product_eV": "The products lie under 0.1 eV higher apart than where the path ended, which may be a strained state.", "vibrations": "calculated and from the clean face and estimated", "log10_prefactor_per_second_at_400_C": 13.2}, "other_reactions": [{"equation": "[C₇H₅O₂]* + MoCl₅ → Cl* + [C₇H₅O₂]MoCl₄, where the inhibitor's group is in square brackets", "doubts": ["Some of these results are doubtful; see the notes after them."], "r²SCAN+rVV10": {"reaction_energy_with_the_by_product_in_the_gas_eV": 0.06}, "notes_on_the_results": {"doubts": ["The surface without what leaves was built afresh from the undisturbed layer, which gave a lower form than the search's own. No path to that form was searched."]}}]}}, "comparison": {"about": "These are calculated steps on ideal slabs, and no forecast of whether or where a film grows, even where the methods agree. A rule that we built on such steps called 22 of 50 published cases of selective deposition rightly (44%), where always saying “no selectivity” gets 25. What follows comes from the same states as the rates above. The precursor's uptake is how often an empty site gains it for at least a second. Where the bound molecule stays that long, every collision is assumed to count, less any that a calculated saddle before that state turns back. Otherwise it's the collisions times the chance of its likeliest reaction that leaves its central atom there. It has a range where a product can fall back or carry that atom off, or where the whole molecule, if it ignored its neighbours, would fill most sites but leaves within a second, as the further step that uses that state up takes a second or no time. Where r²SCAN+rVV10 has a by-product leave within that second, its calculated exit is the further step, and gives no range. By our own criterion the inhibitor stays where a lone molecule takes the layer's form within 100 s at 100 Pa, and then can't return to the gas within a second. A form that loses an H to a metal, or an acidic one to a bare metallic nitride's N or a metal's adsorbed O (whose hop to the metal is assumed), stays instead unless it's over 0.2 eV uphill in free energy, with that H adsorbed or gone as H₂ at 0.1 Pa, and always where we lack the H's energy. The layer is then taken to be complete, unless heat removes one of its molecules, or takes one over the top of a scission on a metal (other than a β hydrogen's), within a second, which may only thin it, and the precursor then has no rate. Nor has it where a form that wouldn't last crosses such a top, or loses one of two fragments other than H, sooner than it returns to the gas. Otherwise, where no form stays the surface is taken to be clean, though a few molecules may still break there, and where only another form does, whose layer wasn't calculated, the precursor has no rate. A layer is full by our own cut-off on what a further molecule gains, and a missing molecule's site is as it was before the inhibitor came. Further bonds, cross-links and reactions of a molecule's leftover ligands are left out, and only a few sorts of loss were searched. A form that has given off a by-product is assumed not to return, though on a hydroxylated oxide it might, by taking a neighbouring OH's proton.", "the_inhibitor's_fate": {"Mo(110)": {"note": "These leave out its decomposition, which has no calculated rate.", "r²SCAN+rVV10": ["stays unless it decomposes", "stays unless it decomposes", "stays unless it decomposes"], "rev-vdW-DF2": ["stays unless it decomposes", "stays unless it decomposes", "stays unless it decomposes"], "optB88-vdW": ["stays unless it decomposes", "stays unless it decomposes", "stays unless it decomposes"]}, "SiO₂": {"r²SCAN+rVV10": ["is thinned by heat", "is thinned by heat", "is thinned by heat"], "rev-vdW-DF2": ["is thinned by heat", "is thinned by heat", "is thinned by heat"], "optB88-vdW": ["is thinned by heat", "is thinned by heat", "is thinned by heat"], "HSE06-D3(BJ)": ["is thinned by heat", "is thinned by heat", "is thinned by heat"], "ωB97M-V": ["is thinned by heat", "is thinned by heat", "is thinned by heat"]}}, "log10_of_the_precursor's_uptake_on_Mo(110)_over_that_on_SiO₂": {"without the inhibitor": {"r²SCAN+rVV10": [1.0, 1.8, 2.2], "rev-vdW-DF2": [2.0, 2.5, 2.8], "optB88-vdW": [0.0, 0.4, 1.0], "spread": [2.0, 2.1, 1.8]}}, "at_400_C": {"without the inhibitor": "By r²SCAN+rVV10, on Mo(110) the precursor binds by 6.8 eV and stays, and is assumed to be taken up at every collision, which is an upper limit, as any barrier on its way in is left out. On SiO₂ the precursor is taken up by reacting (O–H* + MoCl₅ → O–MoCl₄* + HCl), at about 10^2 s⁻¹. On SiO₂ that reaction may have an easier way than the one that is given, so the rate may be too low. Its calculated uptake is at least tenfold faster on Mo(110) by r²SCAN+rVV10 and rev-vdW-DF2, but within tenfold on the two by optB88-vdW. It's over 1 s⁻¹ on both by all 3 methods."}}}